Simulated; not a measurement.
{"formula": "Cu2WS4", "space_group": "I-42m", "property": "point defect", "of": {"defect": "Mg on Cu's site"}, "method": {"name": "HSE06 supercell at one k-point, with the atoms held where r²SCAN+rVV10 left them after a search in PBEsol, and corrected for its size, with a higher spin's energy counted from its closed shell's by a second code", "program": "VASP 6.6.1, with our DFT code for the band gap and the permittivities, our DFT code for the energy of a higher spin against its closed shell, and pydefect 0.10.1 for the correction", "known_error": "Twenty donors' levels were 0.13 eV from measured ones on average, but the eight deeper than 0.1 eV were 0.3 off and the worst 1.2. None of those checks against measurement had a state whose energy was counted from its closed shell's by a second code, as one is here."}, "notes": ["Charges from +1 to −1 were calculated, in a supercell of 56 atoms whose images lie 10.8 Å apart. There, at one mean-value k-point, away from Γ, VASP relaxed twelve defect structures with PBEsol, and then, with r²SCAN+rVV10, the best at each charge that the defect held. A relaxation stops, often at its first step in the second functional, once it is predicted to gain under 4 meV more in the first or 8 meV in the second, and that gain is counted. One that runs out of steps may have up to 50 meV left. The size correction (after Kumagai and Oba) uses a static permittivity of 5.0 to 7.5 by axis.", "The remaining notes are on the crystal's structure and ground state.", "r²SCAN+rVV10 puts Cu's and Ag's filled d levels too high, so such a compound's gap is typically 0.6 to 1.1 eV too narrow, and can close."], "structure": {"cell": {"a": 5.393, "c": 10.119}, "sites": [["Cu", "4c", 0, 0.5, 0], ["W", "2a", 0, 0, 0], ["S", "8i", 0.239, 0.239, 0.1274]], "relaxed_in": "r²SCAN+rVV10", "starting_structure": "a measured one from the Crystallography Open Database"}, "values": {"host_band_gap_eV": 2.33, "stable_charges": [1, 0, -1], "transition_levels": [{"charges": "+1/0", "above_valence_band_eV": 1.47, "below_conduction_band_eV": 0.85}, {"charges": "0/-1", "above_valence_band_eV": 2.17, "below_conduction_band_eV": 0.16}]}, "ground_state": {"method": "r²SCAN+rVV10", "program": "our DFT code", "energy_above_hull_meV_per_atom": 39, "magnetic_order": "none"}, "notes_on_the_results": {"notes": ["VASP then ran HSE06 on three of the defect's structures and on the perfect cell, with the atoms held. Those are the states that were stable in r²SCAN or might become so, and the hybrid hasn't tested any other charge. The valence-band top is the perfect cell's highest level, moved by r²SCAN's step from its k-point to the true top, and the gap of 2.3 eV is HSE06's by our DFT code. These values leave out spin–orbit coupling, which narrows the ground state's gap by 0.02 eV.", "As the Fermi level rises through the gap, the defect's charge goes from +1 to 0, then −1. (+1/0) lies 1.47 eV above the valence-band top and 0.85 eV below the conduction-band bottom. (0/−1) lies 2.17 eV above the valence-band top and 0.16 eV below the conduction-band bottom.", "At a charge of +1, it has 4 S at 2.38 to 2.55 Å and 2 W at 2.87 to 2.89 Å, where Cu had 4 S at 2.30 Å and 2 W at 2.70 Å, and lies 0.6 Å off the site. At a charge of 0, with one unpaired electron and 88% of the atoms' spin on two W, it has 4 S at 2.43 Å and 2 W at 2.83 Å, where Cu had 4 S at 2.30 Å and 2 W at 2.70 Å. At a charge of −1, with two unpaired electrons and 57% of the atoms' spin on two W, it has 4 S at 2.43 Å and 2 W at 2.80 Å, where Cu had 4 S at 2.30 Å and 2 W at 2.70 Å.", "Where a closed shell's last filled and first empty orbitals lay close in energy and were at least partly localised, our DFT code relaxed it in r²SCAN+rVV10 both without spin and as a triplet. For the charge of −1, where they lay 0.07 eV apart, the triplet was then relaxed in VASP too, and there it lies 0.16 eV lower than the closed shell, and so takes its place. Our DFT code then ran HSE06 on both spins, each held at its own structure in r²SCAN+rVV10. The higher spin's energy is VASP's for the closed shell plus our DFT code's difference, and its atoms' spins are our DFT code's, by Hirshfeld's partition. In HSE06 the triplet at −1 is 0.45 eV lower than the closed shell, and takes its place. No state with opposed spins and no net moment was sought.", "Each charge's spin was chosen at a k-point that splits degenerate levels, and in PBEsol unless another came close there or a triplet was run as above, so a higher one may be the true one. Only the nearest neighbours are listed, so longer bonds may be left out."]}, "run_times": {"this_property": ["Our DFT code, r²SCAN single point, 2 runs (7 atoms): 7 s (75 k-points) and 10 s (245 k-points) on 4 vCPUs (AMD EPYC).", "Our DFT code, r²SCAN single point with band energies, 3 runs (7 atoms, 75 k-points): from 9 s (bands at 12 k-points) to 14 s (bands at 63 k-points) on 4 vCPUs (AMD EPYC), summing to 34 s.", "Our DFT code, HSE06 single point with band energies (7 atoms, 75 k-points, bands at 5 k-points): 45 s on 16 vCPUs (AMD EPYC).", "Our DFT code, r²SCAN single point with band energies (7 atoms, 147 k-points, bands at 4 k-points): 9 s on 4 vCPUs (AMD EPYC).", "Our DFT code, r²SCAN DFPT Γ-point phonons, permittivity and Born charges with their ground state (7 atoms, 5×5×5 k-mesh, further k-points of its own for the field's response): 22 s on 16 vCPUs (AMD EPYC).", "pydefect, finite-size charge corrections, 15 runs: 2 to 3 s each on 4 vCPUs, summing to 33 s.", "Our DFT code, r²SCAN+rVV10 relaxation of a supercell's atoms, to compare its spins, 2 runs (56 atoms, 1 k-point): 2.6 min (2 steps) and 4.7 min (spin-polarised, 3 steps) on 4 vCPUs (Intel Xeon).", "Our DFT code, HSE06 single point of a supercell, to compare its spins, 2 runs (56 atoms, 1 k-point): 74 s and 3.4 min (spin-polarised) on 4 vCPUs (Intel Xeon).", "Its runs, timed or not, include those on the perfect crystal, and the semilocal search for the defect's structures."]}}